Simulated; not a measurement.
{"series": "Ru(dmbd)* → Ru(CH3C(CH)C(CH2)CH3)* + H* (dmbd is 2,3-dimethylbutadiene, C6H10), on the clean faces of conductors", "what_changes": "the face", "about": "These values are gathered from the members' own records, and the series may have further members that aren't given here. A pair of members is compared in the methods that have both. The methods disagree on it if two put it in opposite orders, each by more than any stated margin, and it's otherwise too close to tell if one is within that margin. Signs are counted likewise. A percentage is null where the mean size is within the margin. Agreement between methods doesn't show that they're right.", "quantities": [{"quantity": "the reaction's energy, in eV", "methods_and_checks": ["Plane-wave PAW DFT. rev-vdW-DF2 made the structures and vibrations, from starts that learned potentials proposed, and r²SCAN+rVV10, optB88-vdW and RPBE are single points on those structures. optB88-vdW is close kin to rev-vdW-DF2, so their agreement shows little, and RPBE has no dispersion, so it binds large fragments too weakly. A star marks what is adsorbed. Each fragment is alone in its cell on a clean face, where a film that grows is crowded and rough. Energies are electronic, with no zero-point energy unless they say so. Against 9 binding energies of H, O and small molecules on Ru, Rh and Ir, derived from measurements, the mean absolute error was 0.33 eV (29% of the mean size) in rev-vdW-DF2, 0.49 (43%) in r²SCAN+rVV10, 0.33 (29%) in optB88-vdW and 0.29 (25%) in RPBE. In rev-vdW-DF2, all of them were too strong. RPBE's error is mostly that of NH₃ and two alkanes, which it binds too weakly or not at all. In rev-vdW-DF2, 7 differences between them of over 0.2 eV (0.61 on average) were 25% off, and 100% had the right sign. So rev-vdW-DF2 missed our pass mark (0.2 eV and 25%, with differences under 50% off and 85% right in sign). Trends between faces are barely tested. No measured case had a halogen, a precursor or a large ligand, or was on Mo or a compound. In all 26 whole reactions that were checked against tabulated enthalpies (of metal halides, carbonyls and RuO₄), all four methods put the way from the gaseous precursor to the film too far uphill, by a mean 1.6 to 1.9 eV a molecule (47% to 57% of the mean size). Their spread doesn't show this error, and how it's shared among the steps is unknown."], "members": [{"member": "CsCl-type RuSi(110)", "rev-vdW-DF2": 0.6, "r²SCAN+rVV10": 0.66, "optB88-vdW": 0.72, "RPBE": 0.8}, {"member": "Ru(0001)", "rev-vdW-DF2": -0.22, "r²SCAN+rVV10": -0.32, "optB88-vdW": -0.03, "RPBE": 0.38}, {"member": "Ru(10-11)", "rev-vdW-DF2": -0.38, "r²SCAN+rVV10": -0.45, "optB88-vdW": -0.21, "RPBE": -0.28}, {"member": "Ru(10-15)", "rev-vdW-DF2": -0.12, "r²SCAN+rVV10": -0.12, "optB88-vdW": -0.11, "RPBE": -0.12}, {"member": "RuAl(110)", "rev-vdW-DF2": -0.17, "r²SCAN+rVV10": -0.31, "optB88-vdW": -0.01, "RPBE": 0.4}], "agreement": {"margin": 0.05, "all methods but RPBE": {"on_each_member's_sign": {"agree": 3, "disagree": 0, "too_close_to_tell": 2}, "on_each_pair's_order": {"agree": 7, "disagree": 2, "too_close_to_tell": 1}}, "all methods": {"on_each_member's_sign": {"agree": 3, "disagree": 2}, "on_each_pair's_order": {"agree": 7, "disagree": 2, "too_close_to_tell": 1}}, "r²SCAN+rVV10 against rev-vdW-DF2": {"on_each_member's_sign": {"agree": 5, "disagree": 0}, "on_each_pair's_order": {"agree": 8, "disagree": 0, "too_close_to_tell": 2}, "mean_difference": -0.05, "mean_absolute_difference_as_percent_of_the_mean_size": 24.8, "mean_absolute_difference_in_changes_between_members_as_percent_of_their_mean_size": 24.3}, "optB88-vdW against rev-vdW-DF2": {"on_each_member's_sign": {"agree": 3, "disagree": 0, "too_close_to_tell": 2}, "on_each_pair's_order": {"agree": 7, "disagree": 1, "too_close_to_tell": 2}, "mean_difference": 0.13, "mean_absolute_difference_as_percent_of_the_mean_size": 43.6, "mean_absolute_difference_in_changes_between_members_as_percent_of_their_mean_size": 19.9}, "RPBE against rev-vdW-DF2": {"on_each_member's_sign": {"agree": 3, "disagree": 2}, "on_each_pair's_order": {"agree": 7, "disagree": 1, "too_close_to_tell": 2}, "mean_difference": 0.294, "mean_absolute_difference_as_percent_of_the_mean_size": 98.7, "mean_absolute_difference_in_changes_between_members_as_percent_of_their_mean_size": 81.1}}}, {"quantity": "the barrier, as the rise from the reactants to the highest of them, the top and the products, in eV", "methods_and_checks": ["Plane-wave PAW DFT. rev-vdW-DF2 made the structures and vibrations, from starts that learned potentials proposed, and r²SCAN+rVV10, optB88-vdW and RPBE are single points on those structures. optB88-vdW is close kin to rev-vdW-DF2, so their agreement shows little, and RPBE has no dispersion, so it binds large fragments too weakly. A star marks what is adsorbed. Each fragment is alone in its cell on a clean face, where a film that grows is crowded and rough. Energies are electronic, with no zero-point energy unless they say so. Against 15 barriers of small molecules on Ru, Rh, Ir and NiAl, derived from measurements (three are those of functionals that match molecular beams, one of them RPBE), the mean absolute error was 0.41 eV (46% of the mean size) in rev-vdW-DF2, 0.50 (55%) in r²SCAN+rVV10, 0.35 (39%) in optB88-vdW and 0.16 (18%) in RPBE. On average rev-vdW-DF2 put the 7 from the gas 0.56 eV (77%) too low, the 5 splittings on the surface 0.29 eV (31%) too low and the 3 recombinations 0.28 eV (22%) too high. In rev-vdW-DF2, 29 differences between them of over 0.2 eV (0.87 on average) were 58% off, and 86% had the right sign. So rev-vdW-DF2 missed our pass mark (0.2 eV and 25%, with differences under 50% off and 85% right in sign). RPBE met it. Trends between faces are barely tested. No measured case had a halogen, a precursor or a large ligand, or was on Mo or a silicide. In all 26 whole reactions that were checked against tabulated enthalpies (of metal halides, carbonyls and RuO₄), all four methods put the way from the gaseous precursor to the film too far uphill, by a mean 1.6 to 1.9 eV a molecule (47% to 57% of the mean size). Their spread doesn't show this error, and how it's shared among the steps is unknown."], "members": [{"member": "CsCl-type RuSi(110)", "rev-vdW-DF2": 1.06, "r²SCAN+rVV10": 1.11, "optB88-vdW": 1.21, "RPBE": 1.26}, {"member": "Ru(0001)", "rev-vdW-DF2": 0.38, "r²SCAN+rVV10": 0.29, "optB88-vdW": 0.58, "RPBE": 0.98}, {"member": "Ru(10-11)", "rev-vdW-DF2": 0.47, "r²SCAN+rVV10": 0.46, "optB88-vdW": 0.55, "RPBE": 0.6}, {"member": "Ru(10-15)", "rev-vdW-DF2": 0.67, "r²SCAN+rVV10": 0.7, "optB88-vdW": 0.76, "RPBE": 0.78}, {"member": "RuAl(110)", "rev-vdW-DF2": 0.74, "r²SCAN+rVV10": 0.69, "optB88-vdW": 0.86, "RPBE": 0.86}], "agreement": {"margin": 0.05, "all methods but RPBE": {"on_each_member's_sign": {"agree": 5, "disagree": 0}, "on_each_pair's_order": {"agree": 8, "disagree": 0, "too_close_to_tell": 2}}, "all methods": {"on_each_member's_sign": {"agree": 5, "disagree": 0}, "on_each_pair's_order": {"agree": 6, "disagree": 3, "too_close_to_tell": 1}}, "r²SCAN+rVV10 against rev-vdW-DF2": {"on_each_member's_sign": {"agree": 5, "disagree": 0}, "on_each_pair's_order": {"agree": 9, "disagree": 0, "too_close_to_tell": 1}, "mean_difference": -0.014, "mean_absolute_difference_as_percent_of_the_mean_size": 6.9, "mean_absolute_difference_in_changes_between_members_as_percent_of_their_mean_size": 22.1}, "optB88-vdW against rev-vdW-DF2": {"on_each_member's_sign": {"agree": 5, "disagree": 0}, "on_each_pair's_order": {"agree": 9, "disagree": 0, "too_close_to_tell": 1}, "mean_difference": 0.128, "mean_absolute_difference_as_percent_of_the_mean_size": 19.3, "mean_absolute_difference_in_changes_between_members_as_percent_of_their_mean_size": 18.4}, "RPBE against rev-vdW-DF2": {"on_each_member's_sign": {"agree": 5, "disagree": 0}, "on_each_pair's_order": {"agree": 7, "disagree": 3}, "mean_difference": 0.232, "mean_absolute_difference_as_percent_of_the_mean_size": 34.9, "mean_absolute_difference_in_changes_between_members_as_percent_of_their_mean_size": 65.0}}}]}